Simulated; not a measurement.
{"formula": "Ba4BiIr3O12", "space_group": "C2/m", "property": "a calculation that gave no result", "of": {"calculation": "small strains"}, "method": {"name": "small strains, for the crystal as relaxed in r²SCAN", "program": "The DFT code for the ground state"}, "notes": ["The remaining notes are on the crystal's structure and ground state.", "The ground state's band edges weren't searched for again with spin–orbit coupling, so its gap with that may be too wide. The ground state's two gaps alone don't show whether spin–orbit coupling has inverted the bands.", "Without a U, r²SCAN can turn an insulating oxide or halide with moments into a metal.", "The magnetic orders were compared without spin–orbit coupling, which is strong on Ir, and can change which is lowest.", "r²SCAN can give a metal moments that are too large, or that the real one lacks, and can choose the wrong order."], "caution": "The crystal's structure or ground state is in some doubt; see the notes after the results.", "structure": {"cell": {"a": 10.283, "b": 5.903, "c": 29.777, "beta": 93.54}, "sites": [["Ba", "4i", -0.0078, 0, 0.2837], ["Ba", "4i", 0.0008, 0, 0.1297], ["Ba", "4i", 0.3238, 0, 0.9514], ["Ba", "4i", 0.3315, 0, 0.7964], ["Ba", "4i", 0.3323, 0, 0.5369], ["Ba", "4i", 0.343, 0, 0.3825], ["Bi", "2a", 0, 0, 0], ["Bi", "4i", 0.3289, 0, 0.667], ["Ir", "2c", 0, 0, 0.5], ["Ir", "4i", 0.0147, 0, 0.4153], ["Ir", "4i", 0.3185, 0, 0.2516], ["Ir", "4i", 0.3344, 0, 0.1667], ["Ir", "4i", 0.3482, 0, 0.0819], ["O", "4i", 0.1264, 0, 0.6338], ["O", "4i", 0.1628, 0, 0.4649], ["O", "4i", 0.1739, 0, 0.2024], ["O", "4i", 0.2072, 0, 0.0336], ["O", "4i", 0.4548, 0, 0.2988], ["O", "4i", 0.4961, 0, 0.1317], ["O", "8j", 0.058, 0.265, 0.9492], ["O", "8j", 0.0763, 0.2273, 0.5455], ["O", "8j", 0.0951, 0.2652, 0.7883], ["O", "8j", 0.1071, 0.235, 0.3845], ["O", "8j", 0.2243, 0.2409, 0.2825], ["O", "8j", 0.2402, 0.2703, 0.8789]], "relaxed_in": "r²SCAN", "starting_structure": "a measured one from the Crystallography Open Database"}, "ground_state": {"method": "r²SCAN", "program": "dft", "energy_above_hull_meV_per_atom": 1, "magnetic_order": "antiferromagnetic", "kind_of_order_is_decided_in_this_method": false}, "notes_on_the_results": {"notes": ["A strained cell's calculation didn't finish.", "The remaining notes are on the crystal's structure and ground state.", "The magnetic order is undecided, since the lowest states are too close to rank with confidence."]}, "run_times": {"this_calculation": ["r²SCAN relaxation in a fixed cell for the elastic constants, out of memory (120 atoms, 6×6×6 k-mesh, spin-polarised): 74 s on 16 vCPUs (AMD EPYC)."]}}